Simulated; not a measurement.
{"formula": "Y4InGa12", "space_group": "Im-3m", "property": "plasma frequency and Fermi velocity", "method": {"name": "r²SCAN", "program": "The DFT code and BoltzTraP2 26.3.1", "known_error": "In our tests on 28 metals, its plasma frequencies missed the measured ones by 13% in the median and were mostly too high, most of all in the magnets Fe and FeSn, at 1.7 and 2.6 times the measured."}, "notes": ["BoltzTraP2 interpolated the bands from 413 irreducible k-points. The sums over the Fermi surface are at 300 K, without spin–orbit coupling. The plasma frequency is Drude's, unscreened. All electrons are taken to have one mean free path λ, which isn't calculated. Correlations that make electrons heavier are left out."], "structure": {"cell": {"a": 8.746}, "sites": [["Y", "8c", 0.25, 0.25, 0.25], ["In", "2a", 0, 0, 0], ["Ga", "12d", 0.25, 0, 0.5], ["Ga", "12e", 0.321, 0, 0]], "relaxed_in": "r²SCAN", "starting_structure": "a calculated one from the Alexandria database"}, "values": {"plasma_frequency_eV": 4.49, "rms_fermi_velocity_1e5_m_per_s": 5.67, "resistivity_times_mean_free_path_1e-16_ohm_m2": 16.2}, "ground_state": {"method": "r²SCAN", "program": "dft", "energy_above_hull_meV_per_atom": 47, "magnetic_order": "none"}, "notes_on_the_results": {"notes": ["On their own k-mesh, these sums have 0.47 states per eV and atom at the Fermi level."]}, "run_times": {"this_property": ["r²SCAN single point with band energies (17 atoms, 6×6×6 k-mesh, bands at 16 k-points): 27 s on 4 vCPUs (Intel Xeon).", "r²SCAN single point with band energies, 8 runs (17 atoms, 6×6×6 k-mesh): from 8 s (bands at 35 k-points) to 38 s (bands at 413 k-points) on 16 vCPUs, summing to 2.7 min.", "BoltzTraP2, band interpolation and Boltzmann transport, 5 runs (17 atoms, 9 bands): from 5 s (16 irreducible k-points) to 10 s (413 irreducible k-points) on 4 vCPUs (AMD EPYC), summing to 39 s.", "Together these used 48 vCPU-minutes."]}}